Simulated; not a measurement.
{"formula": "ZnVSi2O6", "space_group": "C2/c", "property": "refractive index and optical absorption", "method": {"name": "r²SCAN+U by independent particles, moved to HSE06's gap, without excitons, local fields, phonons or spin–orbit coupling", "program": "dft", "known_error": "We have no test on magnets, and in our tests on 54 other crystals with direct gaps over 1.2 eV, it missed the refractive index measured below the gap by 3% on average."}, "notes": ["In a magnet one shift for all transitions is crude, and those within an ion's own shell, which colour many such crystals, are missing.", "The onsets share the error of HSE06's gap. In our tests on seven magnetic oxides of Ti or V, HSE06's gap was 0.9 to 2.2 eV wider than the measured one.", "The remaining notes are on the crystal's structure and ground state.", "In our tests on oxides, the gap in r²SCAN with a U missed measured ones by 0.5 eV on average, and was about as often too wide as too narrow.", "r²SCAN+U can choose the wrong magnetic order, or give one to a crystal that really has none."], "values": {"refractive_index_at_long_wavelengths": 1.74, "electronic_permittivity": 3.01, "refractive_index_at_589_nm": 1.76, "refractive_index_at_589_nm_by_polarisation": {"at 3° from a": 1.73, "along b": 1.75, "nearly perpendicular to the ab plane": 1.79}, "birefringence_at_long_wavelengths": 0.055, "birefringence_at_589_nm": 0.062, "abbe_number": null, "onset_of_direct_absorption_at_1_per_μm_eV": 4.17, "onset_above_band_gap_eV": 1.64, "onset_of_direct_absorption_at_10_per_μm_eV": 5.79, "direct_absorption_at_589_nm_per_μm": 0, "efficiency_of_an_ideal_solar_cell_0.5_μm_thick_by_direct_absorption_percent": 2.2}, "structure": {"cell": {"a": 9.743, "b": 9.196, "c": 5.314, "beta": 109.99}, "sites": [["Zn", "4e", 0, 0.241, 0.25], ["V", "4e", 0, 0.9059, 0.25], ["Si", "8f", 0.1948, 0.415, 0.7238], ["O", "8f", 0.1175, 0.2606, 0.6221], ["O", "8f", 0.1271, 0.0864, 0.163], ["O", "8f", 0.1426, 0.4748, 0.9662]], "relaxed_in": "r²SCAN+U (U = 1 eV on V)", "starting_structure": "a calculated one from the Alexandria database"}, "ground_state": {"method": "r²SCAN+U", "program": "dft", "energy_above_hull_meV_per_atom": 39, "magnetic_order": "antiferromagnetic"}, "notes_on_the_results": {"notes": ["Every transition is moved up by 0.96 eV, which makes the least direct gap 2.57 eV, as in HSE06. The band gap in HSE06 is 2.52 eV, and without phonons nothing is absorbed between the two.", "The transition across r²SCAN+U's least direct gap, at Γ, is forbidden or nearly so: its Kane energy 2|p|²/m is under 0.01 eV. No transition at that point up to 3.0 eV higher has a mean Kane energy of 1 eV.", "Direct absorption that is under 1 per μm, but can still matter in a thick piece, begins at the least direct gap of 2.57 eV.", "Some polarisation reaches 1 per μm at 3.48 eV, and at 5.13 eV all of them do, a spread of 1.65 eV. The first polarisation lies at 5° from c and the last at 40° from a, 65° apart. In between, the strongest absorption falls back to 0.73 per μm, at 4.88 eV.", "Up to 10 eV, the mean ε₂, smoothed by 0.1 eV, has peaks of 0.18 at 4.6 eV, 0.71 at 5.9 eV and 2.8 at 9.2 eV.", "The mean index rises by 0.0188 from 656 to 486 nm, for an Abbe number of 40.3, which doesn't count, since the crystal absorbs at or near those wavelengths.", "Sunlight (AM1.5G) offers 5.9 mA/cm² above the band gap of 2.52 eV, of which a film 500 nm thick on a mirror, with no reflection at its front, absorbs 1.1. With only the radiative loss of a perfect absorber with that gap, a film's efficiency would be 2.2%."]}, "run_times": {"this_property": ["HSE06 single point with band energies (20 atoms, 36 k-points, bands at 5 k-points, spin-polarised): 49 s on 16 vCPUs (AMD EPYC).", "r²SCAN+U single point with independent-particle optics (20 atoms, 168 k-points, 84-point k-mesh for the optics, 132 bands, k·p interpolation between the k-points, spin-polarised): 51 s on 16 vCPUs (AMD EPYC).", "r²SCAN+U single point with independent-particle optics (20 atoms, 168 k-points, 1 k-point for the optics, 38 empty bands, spin-polarised): 46 s on 16 vCPUs (AMD EPYC).", "Together these used 39 vCPU-minutes."]}}